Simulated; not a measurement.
{"formula": "MgHfZn2", "space_group": "P4/mmm", "property": "relaxed structure and formation energy", "method": {"name": "r²SCAN", "program": "dft", "known_error": "On alloys and other crystals with few anions or none in our tests, it missed measured formation enthalpies by 0.05 eV per atom and volumes by 1.5% on average. Its competing phases and elements may have used any of our builds. Put on one zero, their energies agreed within 0.13 meV per atom in nine of ten, but about one magnetic run in fifty ended in another state."}, "notes": ["A learned potential took the relaxation's first steps, and DFT finished it. No distortion of lower symmetry was looked for, except any that an order of spins or orbitals brings, so the crystal may be unstable against one.", "The values with spin–orbit coupling rest on a further run, with no atom moved. All the others leave it out.", "The hull is built from a list of measured and predicted phases of these elements, in the same method. Most of those were relaxed by a learned potential and then loosely by DFT, which in a few left the potential's cell as it was.", "In our tests the cohesive energies of 22 transition metals missed by 0.4 eV per atom on average, and a compound carries its elements' errors in proportion.", "The states at the Fermi level are averaged over about 0.1 eV.", "The formation energy is relative to hcp Mg, hcp Hf and hcp Zn.", "Our list of phases has no other structure of this formula, so none was compared."], "values": {"formation_energy_eV_per_atom": -0.189, "energy_above_hull_meV_per_atom": 27, "cohesive_energy_eV_per_atom": 2.94, "band_gap_eV": 0.0, "states_at_fermi_level_per_eV_per_atom": 0.33, "unenhanced_sommerfeld_coefficient_mJ_per_K2_per_mol_of_atoms": 0.79, "density_g_per_cm3": 7.98, "volume_Å3_per_atom": 17.36, "magnetic_order": "none", "formation_energy_with_spin_orbit_eV_per_atom": -0.188, "band_gap_with_spin_orbit_eV": 0.0, "states_at_fermi_level_with_spin_orbit_per_eV_per_atom": 0.34, "dimensions_of_bonding": 3, "is_polar": false, "nearest_neighbours_Å": {"Hf–Zn": 2.83, "Mg–Zn": 2.83}, "neighbours": {"Mg": "8 Zn at 2.83 Å and 4 Hf at 3.18 Å", "Hf": "8 Zn at 2.83 Å, 4 Mg at 3.18 Å and 2 Hf at 3.44 Å", "Zn": "4 Mg at 2.83 Å, 4 Hf at 2.83 Å and 4 Zn at 3.18 Å"}, "shortest_distances_of_other_pairs_Å": {"Mg–Mg": 3.44}, "lowest_mixture_of_other_formulas": [{"formula": "HfZn2", "space_group": "Fd-3m", "share_of_atoms": 0.75, "formation_energy_eV_per_atom": -0.288, "structure_is_from": "the Materials Project"}, {"formula": "Mg", "share_of_atoms": 0.25}], "energy_above_that_mixture_meV_per_atom": 27}, "structure": {"cell": {"a": 4.494, "c": 3.439}, "sites": [["Mg", "1a", 0, 0, 0], ["Hf", "1c", 0.5, 0.5, 0], ["Zn", "2e", 0, 0.5, 0.5]], "relaxed_in": "r²SCAN", "before_relaxation": {"source": "a calculated one from the Alexandria database", "space_group": "P4/mmm", "cell": {"a": 4.527, "c": 3.472}, "sites": [["Mg", "1a", 0, 0, 0], ["Hf", "1c", 0.5, 0.5, 0], ["Zn", "2e", 0, 0.5, 0.5]]}}, "notes_on_the_results": {"notes": ["No lower state came from starting with parallel or opposed spins."]}, "run_times": {"relaxation_and_ground_state": ["The learned potential PET-MAD, first guess at the structure, which DFT may not use (4 atoms): 13 s on 4 vCPUs (Intel Xeon).", "r²SCAN single point, 11 runs: from 6 s (4 atoms, 175 k-points, spin-polarised) to 14 s (8 atoms, 250 k-points, spin-polarised, light settings) on 4 vCPUs (AMD EPYC), summing to 98 s.", "r²SCAN relaxation (4 atoms, 504 k-points, 6 steps): 12 s on 4 vCPUs (AMD EPYC).", "r²SCAN relaxation (4 atoms, 3,146 k-points, 6 steps): 15 s on 16 vCPUs (AMD EPYC).", "r²SCAN single point with band energies (4 atoms, 576 k-points, bands at 291 k-points): 9 s on 4 vCPUs (AMD EPYC).", "r²SCAN single point with density of states (4 atoms, 2,000 k-points): 13 s on 4 vCPUs (AMD EPYC).", "r²SCAN+SOC single point with density of states (4 atoms, 2,000 k-points): 17 s on 16 vCPUs (AMD EPYC).", "Together these used 18 vCPU-minutes."]}}